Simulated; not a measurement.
{"formula": "CrRhO4", "space_group": "Cmmm", "property": "orbital make-up of the electronic states", "method": {"name": "r²SCAN+U (U = 1 eV on Cr), with Löwdin's projections of the states", "program": "our DFT code", "known_error": "In our tests on eleven compounds of Cr to Ni, VASP's U, which acts on other orbitals than our DFT code's, gave the d states 1 to 9 points more of the valence edge, in one made the lowest empty state another band's, and moved the d states' centre up by up to 0.4 eV and the anion's p down by up to 0.6 in the five where those were compared, while another choice of orbitals often changes a share by 10 to 60% of itself."}, "notes": ["Our DFT code projects the states on free atoms' orbitals, made orthogonal by Löwdin's method, and our own script averages over energy, so counts and shares are approximate.", "A shell's centre is the mean energy of the middle 80% of its filled states, over all its element's atoms, and its marks are the means around their 10% and 90% points. Its count includes its share of the bonds, so a formally empty shell has one too.", "What a shell has below the lowest energy that is counted, as in the 2s bands of N, O and F, is left out, so its count can be short.", "Energies are from the Fermi level, and states are counted down to −12 eV. A shell may have gaps between its marks, so its centre is a mean and needn't be a level. Weight in a distant band can pull a mark far out, and the centre too.", "The U lowers the filled states of the shell that it acts on and raises the empty ones, so these figures depend on its size.", "Densities of states are of both spins, and are converged to about 5%, except beside narrow peaks and in dips. Those at the Fermi level are averaged over about 0.1 eV, so beside a steep edge they take in its tail.", "The rest of the states lies in shells that aren't named, such as most elements' outer s, or in no orbital, as between the atoms. Most metals' empty p shells aren't projected on, so their neighbours' counts and shares take in part of that weight.", "The remaining notes are on the crystal's structure and ground state.", "r²SCAN+U can choose the wrong magnetic order, or give one to a crystal that really has none."], "caution": "The crystal's structure or ground state is in some doubt; see the notes after the results.", "values": {"filled_shells": {"Cr 3d": {"electrons_per_atom": 4.0, "centre_eV": -3.2, "lower_mark_eV": -6.5, "upper_mark_eV": -0.9}, "Rh 4d": {"electrons_per_atom": 6.9, "centre_eV": -3.5, "lower_mark_eV": -6.9, "upper_mark_eV": -0.7}, "O 2p": {"electrons_per_atom": 4.8, "centre_eV": -4.05, "lower_mark_eV": -6.7, "upper_mark_eV": -1.2}}, "states_at_the_fermi_level_per_eV_per_atom": 0.19, "mean_states_per_eV_per_atom_in_ranges_from_the_fermi_level": {"−1.5 to 0 eV": 0.71, "−0.3 to 0 eV": 0.26, "0 to 0.3 eV": 0.19, "0 to 1.5 eV": 0.22}, "shares_at_the_fermi_level_percent": {"O 2p": 51, "Rh 4d": 27, "Cr 3d": 20, "the rest": 2}, "states_at_the_fermi_level_per_eV_per_atom_of_its_element": {"Cr 3d": 0.23, "Rh 4d": 0.31, "O 2p": 0.15}}, "structure": {"cell": {"a": 6.296, "b": 6.311, "c": 3.011}, "sites": [["Cr", "2a", 0, 0, 0], ["Rh", "2c", 0.5, 0, 0.5], ["O", "4h", 0.1911, 0, 0.5], ["O", "4i", 0, 0.3003, 0]], "relaxed_in": "r²SCAN+U (U = 1 eV on Cr)", "starting_structure": "a calculated one, made by putting other elements into a structure from the Materials Project or the Crystallography Open Database and relaxing it with the learned potential PET-OMat"}, "ground_state": {"method": "r²SCAN+U", "program": "our DFT code", "energy_above_hull_meV_per_atom": 4, "magnetic_order": "ferrimagnetic"}, "notes_on_the_results": {"notes": ["Within 1.5 eV of the Fermi level the density of states, per eV and atom and averaged over about 0.1 eV, is highest (1.19) at −1.10 eV. It stays above half of that from −1.68 to −0.58 eV, which reaches beyond those 1.5 eV. Within 1.5 eV of the Fermi level it is lowest (0.019) at the upper end of that range.", "The remaining notes are on the crystal's structure and ground state.", "The electrons with a U may settle in several states, and this is the lowest that a search found in this cell.", "The crystal comes out as a metal with its U, which suits insulators: a U favours moments, and an order of charges or orbitals that would open a gap can be missed.", "The ground state leaves out spin–orbit coupling, which is strong on Rh, and can change or remove the moments, and with them the order and any gap."]}, "run_times": {"this_property": ["Our DFT code, r²SCAN+U single point with density of states (6 atoms, 768 k-points, 4,950-point k-mesh for the density of states, spin-polarised): 24 s on 16 vCPUs (AMD EPYC)."]}}